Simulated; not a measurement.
{"formula": "NaGaGeTe3", "space_group": "Cmcm", "property": "electric field gradients and quadrupole couplings", "method": {"name": "r²SCAN+rVV10", "program": "dft", "known_error": "In our tests on 74 crystals, 83 quadrupole couplings of various elements lay typically 10% from the measured ones, and within 25% four times in five, though small ones can be far off."}, "notes": ["The gradients are for atoms at rest. Vzz is the tensor's principal value of largest size. A coupling is the size of eQVzz/h, for the isotope's tabulated quadrupole moment Q (Stone, IAEA, INDC(NDS)-0833, 2021). A site's number counts its element's sites in the structure's order.", "Spin–orbit coupling is left out, which can move the gradients at and beside Te. In our tests it moved some heavy elements' by next to nothing, and Bi's in Bi₂Se₃ by over half."], "caution": "Some of these results are doubtful; see the notes after them.", "values": {"sites": {"Na": {"Vzz_1e21_V_per_m2": 0.3, "asymmetry": 0.2, "isotope": "23Na", "quadrupole_coupling_size_MHz": 0.762, "highest_NQR_line_MHz": 0.384}, "Ga": {"Vzz_1e21_V_per_m2": -4.69, "asymmetry": 0.59, "Vzz_axis": "along c", "isotope": "69Ga", "quadrupole_coupling_size_MHz": 19.4, "highest_NQR_line_MHz": 10.2}, "Ge": {"Vzz_1e21_V_per_m2": 3.07, "asymmetry": 0.22, "isotope": "73Ge", "quadrupole_coupling_size_MHz": 14.6, "highest_NQR_line_MHz": 2.42}, "Te1": {"Vzz_1e21_V_per_m2": 11.5, "asymmetry": 0.32}, "Te2": {"Vzz_1e21_V_per_m2": 22.7, "asymmetry": 0.16}}}, "structure": {"cell": {"a": 4.256, "b": 14.442, "c": 11.242}, "sites": [["Na", "4c", 0, 0.2413, 0.25], ["Ga", "4c", 0, 0.5398, 0.25], ["Ge", "4a", 0, 0, 0], ["Te", "4c", 0, 0.925, 0.25], ["Te", "8f", 0, 0.3611, 0.5593]], "relaxed_in": "r²SCAN+rVV10", "starting_structure": "a calculated one from the Open Quantum Materials Database"}, "ground_state": {"method": "r²SCAN+rVV10", "program": "dft", "energy_above_hull_meV_per_atom": 60, "magnetic_order": "none"}, "notes_on_the_results": {"notes": ["By Löwdin's projections, Ga's p orbital along the axis of Vzz holds 0.65 electrons, and the two across it 0.64 each on average. These counts move charge from anions to cations, so they compare only between sites with like neighbours, and to about 0.03 electron. In our tests an imbalance of under 0.2 electron followed the gradient poorly.", "At Na, Ge, Te1 and Te2, a coarser mesh of k-points may change the gradient by up to a quarter, or by 0.04 × 10²¹ V/m² where it is small.", "The remaining notes are on the crystal's structure and ground state.", "The ground state's bands, in r²SCAN+rVV10, touch or overlap only slightly, and that functional can close a real gap."]}, "run_times": {"this_property": ["r²SCAN+rVV10 single point with electric field gradients, 2 runs (12 atoms): 29 s (288 k-points) and 34 s (600 k-points) on 16 vCPUs (Intel Xeon).", "r²SCAN+rVV10 single point (12 atoms, 288 k-points): 40 s on 16 vCPUs (Intel Xeon).", "Together these used 27 vCPU-minutes."]}}